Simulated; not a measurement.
{"formula": "PbSnWO6", "space_group": "P-31c", "property": "effective masses", "method": {"name": "r²SCAN without spin–orbit coupling or phonons, as the bare bands' conductivity masses, averaged over each edge's carriers at 300 K", "program": "The DFT code and BoltzTraP2 26.3.1", "known_error": "In our tests against HSE06 with spin–orbit coupling, r²SCAN's mean masses were 8% off for the electrons of 12 semiconductors and 13% off for the holes of nine, which were mostly too light."}, "notes": ["A carrier's mass is the harmonic mean over directions.", "The distance to the next band is the least at one k-point, among the states within 0.1 eV of the edge.", "Spin–orbit coupling on its heavy atoms can change the masses markedly.", "The remaining notes are on the crystal's structure and ground state.", "The gap in r²SCAN is typically 20 to 30% too narrow, by our tests."], "values": {"electron_mass_mₑ": 0.64, "electron_masses_by_direction_mₑ": {"in the ab plane": 0.46, "along c": 2.7}, "electron_density_of_states_mass_mₑ": 0.76, "effective_density_of_conduction_states_at_300_K_per_cm3": 1.7e+19, "conduction_bottom_at": "Γ", "distance_to_the_next_conduction_band_eV": 0.02, "hole_mass_mₑ": 0.71, "hole_masses_by_direction_mₑ": {"in the ab plane": 0.83, "along c": 0.54}, "hole_density_of_states_mass_mₑ": 0.7, "effective_density_of_valence_states_at_300_K_per_cm3": 1.5e+19, "valence_top_at": "Γ", "distance_to_the_next_valence_band_eV": 1.17}, "structure": {"cell": {"a": 5.365, "c": 10.503}, "sites": [["Pb", "2b", 0, 0, 0], ["Sn", "2c", "1/3", "2/3", 0.25], ["W", "2d", "2/3", "1/3", 0.25], ["O", "12i", 0.0184, 0.3942, 0.6459]], "relaxed_in": "r²SCAN", "starting_structure": "a calculated one from the Alexandria database"}, "ground_state": {"method": "r²SCAN", "program": "dft", "energy_above_hull_meV_per_atom": 108, "magnetic_order": "none"}, "run_times": {"this_property": ["r²SCAN single point with band energies (18 atoms, 48 k-points, bands at 35 k-points): 24 s on 4 vCPUs (Intel Xeon).", "r²SCAN single point with band energies, 4 runs (18 atoms, 48 k-points): from 11 s (bands at 80 k-points) to 29 s (bands at 320 k-points) on 16 vCPUs (Intel Xeon), summing to 74 s.", "BoltzTraP2, band interpolation and Boltzmann transport (18 atoms, 3 bands, 176 irreducible k-points): 3 s on 4 vCPUs (Intel Xeon).", "Together these used 22 vCPU-minutes."]}}